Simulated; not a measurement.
{"formula": "CoIr5Ga4", "space_group": "P4/mmm", "property": "electric field gradients and quadrupole couplings", "method": {"name": "r²SCAN", "program": "dft", "known_error": "These runs use the DFT code's usual PAW data, as the ground state did."}, "notes": ["The gradients are for atoms at rest. Vzz is the tensor's principal value of largest size. A coupling is the size of eQVzz/h, for the isotope's tabulated quadrupole moment Q (Stone, IAEA, INDC(NDS)-0833, 2021). A site's number counts its element's sites in the structure's order.", "Spin–orbit coupling is left out, which can move the gradients at and beside Ir. In our tests it moved some heavy elements' by next to nothing, and Bi's in Bi₂Se₃ by over half.", "The gradients are those of the magnetic state, whose order, uneven filling of the orbitals or slight distortion can give a site a gradient or an asymmetry that the structure's symmetry forbids. Where it makes a site's atoms differ, the largest is given. An NQR line leaves out the hyperfine field of that order, which would split it.", "The remaining notes are on the crystal's structure and ground state.", "r²SCAN puts the magnetic metals Cr, Fe and Co too low in energy beside many of their compounds, so one that has been made can seem unstable, most of all where that element is among its competing phases.", "r²SCAN can give a metal moments that are too large, or that the real one lacks, and can choose the wrong order."], "caution": "Some of these results are doubtful; see the notes after them.", "values": {"sites": {"Co": {"Vzz_1e21_V_per_m2": 0.97, "asymmetry": 0.0, "isotope": "59Co", "quadrupole_coupling_size_MHz": 9.81, "highest_NQR_line_MHz": 2.1}, "Ir1": {"Vzz_1e21_V_per_m2": -2.02, "asymmetry": 0.0, "Vzz_axis": "along c", "isotope": "191Ir", "quadrupole_coupling_size_MHz": 39.8, "highest_NQR_line_MHz": 19.9}, "Ir2": {"Vzz_1e21_V_per_m2": -0.85, "asymmetry": 0.0, "Vzz_axis": "along c", "isotope": "191Ir", "quadrupole_coupling_size_MHz": 16.7, "highest_NQR_line_MHz": 8.37}, "Ir3": {"Vzz_1e21_V_per_m2": -2.9, "asymmetry": 0.0, "Vzz_axis": "along c", "isotope": "191Ir", "quadrupole_coupling_size_MHz": 57.3, "highest_NQR_line_MHz": 28.6}, "Ga1": {"Vzz_1e21_V_per_m2": -0.36, "asymmetry": 0.0, "isotope": "69Ga", "quadrupole_coupling_size_MHz": 1.5, "highest_NQR_line_MHz": 0.752}, "Ga2": {"Vzz_1e21_V_per_m2": 0.07, "asymmetry": 0.0, "isotope": "69Ga", "quadrupole_coupling_size_MHz": 0.27, "highest_NQR_line_MHz": 0.135}}}, "structure": {"cell": {"a": 3.018, "c": 15.014}, "sites": [["Co", "1a", 0, 0, 0], ["Ir", "1d", 0.5, 0.5, 0.5], ["Ir", "2h", 0.5, 0.5, 0.0996], ["Ir", "2h", 0.5, 0.5, 0.2997], ["Ga", "2g", 0, 0, 0.1943], ["Ga", "2g", 0, 0, 0.3984]], "relaxed_in": "r²SCAN", "starting_structure": "a calculated one from the Alexandria database"}, "ground_state": {"method": "r²SCAN", "program": "dft", "energy_above_hull_meV_per_atom": 26, "magnetic_order": "ferromagnetic", "kind_of_order_is_decided_in_this_method": false}, "notes_on_the_results": {"notes": ["At Ir2, a coarser mesh of k-points changes the gradient by 7%.", "The gradient at Ir1, Ir2 and Ir3 is less sure than the known error says.", "At Co, Ga1 and Ga2, a coarser mesh of k-points may change the gradient by up to a quarter, or by 0.04 × 10²¹ V/m² where it is small.", "The remaining notes are on the crystal's structure and ground state.", "The magnetic order is undecided, since the states that were compared may fill their orbitals differently."]}, "run_times": {"this_property": ["r²SCAN single point with electric field gradients (10 atoms, 2,888 k-points, spin-polarised): 2.0 min on 16 vCPUs (Intel Xeon).", "r²SCAN single point with electric field gradients on a coarser k-mesh as a check (10 atoms, 1,350 k-points, spin-polarised): 5.1 min on 4 vCPUs (Intel Xeon).", "Together these used 52 vCPU-minutes."]}}